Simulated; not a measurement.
{"formula": "Ba2Ir2InSn3", "space_group": "Cm", "property": "surface energy and work function", "of": {"face": "(0 0 1)", "terminations": ["Sn, with BaIr at 1.47 Å and In at 3.03 Å beneath it as cut", "Sn, with BaIr at 1.48 Å and Sn at 3.04 Å beneath it as cut"]}, "method": {"name": "r²SCAN on a slab", "program": "dft", "known_error": "In our r²SCAN tests, work functions were 0.2 eV too low on average and up to 0.7 (37 faces of 16 crystals), and five elements' mean surface energies within 21% of measurement; compounds' are untested."}, "notes": ["The surface stress is rough: in our test on one face of a metal, it went from 0.8 to 1.9 N/m with the mesh and the thickness.", "The cut breaks 14.5 Ba–Sn (3.53 to 3.54 Å), 7.2 Ir–Sn (2.73 to 2.75 Å), 7.2 Sn–Sn (3.16 Å) and 3.6 Ba–Ba (4.07 Å) bonds per nm², for the two new faces together.", "The slab's two sides differ, so its energy and stress are their means, and any pair of numbers is in the order of the terminations.", "The slab is bare and stoichiometric. A learned potential (PET-OMat) chose its cut and starting positions, from which r²SCAN relaxed it, with its middle held. A reconstruction may have been missed, and no other thickness was tried.", "The values leave out spin–orbit coupling."], "structure": {"cell": {"a": 12.491, "b": 4.422, "c": 7.753, "beta": 90.25}, "sites": [["Ba", "2a", 0, 0, 0], ["Ba", "2a", 0.1048, 0, 0.5031], ["Ir", "2a", 0.271, 0, 0.9985], ["Ir", "2a", 0.8311, 0, 0.5092], ["In", "2a", 0.3868, 0, 0.3053], ["Sn", "2a", 0.3843, 0, 0.6958], ["Sn", "2a", 0.7177, 0, 0.809], ["Sn", "2a", 0.7231, 0, 0.2009]], "relaxed_in": "r²SCAN", "starting_structure": "a calculated one from the Open Quantum Materials Database", "slab": {"atoms": 16, "thickness_A": 15.5, "surface_cell": {"a": 4.42, "b": 6.63, "gamma": 109.5}}}, "values": {"mean_surface_energy_J_per_m2": 0.77, "work_function_eV": [3.77, 3.71], "mean_tensile_surface_stress_averaged_over_directions_N_per_m": 0.6, "outer_atoms_move_out_from_slab_middle_A": [{"Sn": -0.14}, {"Sn": -0.15}]}, "ground_state": {"method": "r²SCAN", "program": "dft", "energy_above_hull_meV_per_atom": 4, "magnetic_order": "none"}, "notes_on_the_results": {"notes": ["Another cut of this face gives 0.8 J/m², as the mean of its two sides."]}, "run_times": {"this_property": ["The learned potential PET-OMat, first guess at the structure, which DFT may not use (8 atoms): 10 s on 4 vCPUs (AMD EPYC).", "The learned potential PET-OMat, screening and relaxations of candidate slabs, 3 runs (at most 112 atoms): from 51 s (1 face) to 3.9 min (13 faces) on 16 vCPUs (AMD EPYC), summing to 5.6 min.", "r²SCAN relaxation in a fixed cell, 5 runs (cell with vacuum): from 25 s (16 atoms, 81 k-points, 5 steps) to 4.3 min (48 atoms, 25 k-points, 5 steps) on 16 vCPUs, summing to 9.2 min.", "r²SCAN single point, 9 runs: from 27 s (8 atoms, 1,001 k-points) to 3.4 min (48 atoms, 49 k-points, cell with vacuum) on 16 vCPUs, summing to 13 min.", "Together these used 7.4 vCPU-hours.", "These runs were for 5 cuts of its faces together."]}}